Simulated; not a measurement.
{"formula": "Bi12SiO20", "space_group": "I23", "property": "the elastic constants, and the bulk, shear and Young's moduli", "method": {"name": "small strains, starting from the crystal as relaxed in rev-vdW-DF2", "program": "VASP 6.6.1", "run_in": "rev-vdW-DF2", "as_run": ["VASP strained the relaxed crystal, in rev-vdW-DF2."], "in_general": "The cell is strained slightly along each independent direction, its atoms are relaxed, and the elastic constants are read from the stresses, in the ground state's own method and magnetic order. The moduli are Hill's means for a dense polycrystal at 0 K. They say how a perfect crystal gives at first, and nothing of when it yields or breaks. Our DFT code, VASP or ABINIT gives the forces and stresses, and our own scripts fit the constants to them. Outside our DFT code they also relax the atoms, and they correct VASP's stress for its cutoff."}, "notes": ["VASP strained the relaxed crystal, in rev-vdW-DF2."], "structure": {"cell": {"a": 10.146}, "sites": [["Bi", "24f", 0.0143, 0.1758, 0.318], ["Si", "2a", 0, 0, 0], ["O", "8c", 0.198, 0.198, 0.198], ["O", "8c", 0.4053, 0.4053, 0.4053], ["O", "24f", 0.0129, 0.3678, 0.7561]], "relaxed_in": "rev-vdW-DF2", "starting_structure": "a measured one from the Crystallography Open Database"}, "values": {"bulk_modulus_in_GPa": 61, "shear_modulus_in_GPa": 33, "Young's_modulus_in_GPa": 84}, "notes_on_the_results": {"notes": ["Elastic constants in GPa (atoms relaxed under strains of about 1%): C₁₁ = 125, C₁₂ = 29.3, C₄₄ = 25.8.", "A polycrystal, by Hill's mean: bulk modulus 61.3 GPa, shear modulus 33.2 GPa, Young's modulus 84.3 GPa, Poisson's ratio 0.27."]}, "run_times": {"this_calculation": ["The learned potential PET-OMat, finite-difference Hessian to precondition DFT's relaxation, 3 runs (33 atoms): 13 to 18 s each on 4 vCPUs (AMD EPYC), summing to 47 s.", "VASP, rev-vdW-DF2 relaxation in a fixed cell for the elastic constants, 3 runs (33 atoms, 32 k-points): from 3.3 min (2 steps) to 20 min (4 steps) on 32 vCPUs, summing to 36 min.", "Together these used 19 vCPU-hours."]}}